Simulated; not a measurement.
{"formula": "Mo4Co2C", "space_group": "Fd-3m", "property": "surface energy and work function", "of": {"face": "(1 1 0)", "terminations": ["Mo3Co2C, with Co at 1.29 Å beneath it as cut", "Co, with 2 Mo at 0.22 Å beneath it as cut"]}, "method": {"name": "r²SCAN on a slab", "program": "dft", "known_error": "In our r²SCAN tests on four faces of Fe and Ni, work functions were 0.25 to 1.0 eV too low, and Fe's mean surface energy matched measurement; other magnets' are untested."}, "notes": ["The slab was started in the crystal's magnetic order, and no other was tried at the face.", "The surface stress is rough: in our test on one face of a metal, it went from 0.8 to 1.9 N/m with the mesh and the thickness.", "The moments are sizes, for each element's outermost atoms, however deep those lie. Each is within a sphere whose radius is about 0.4 of its atom's shortest bond, so a change in that bond at the face changes the value by that alone.", "The cut breaks 29.1 Mo–Mo (2.88 to 3.02 Å), 22.4 Mo–Co (2.42 to 2.88 Å), 6.7 Co–Co (2.57 Å) and 6.7 Mo–C (2.12 Å) bonds per nm², for the two new faces together.", "The slab's two sides differ, so its energy and stress are their means, and any pair of numbers is in the order of the terminations.", "The slab is bare and stoichiometric. A learned potential (PET-OMat) chose its cut and starting positions, from which r²SCAN relaxed it, with its middle held. A reconstruction may have been missed, and no other thickness was tried.", "The remaining notes are on the crystal's structure and ground state.", "r²SCAN puts the magnetic metals Cr, Fe and Co too low in energy beside many of their compounds, so one that has been made can seem unstable, most of all where that element is among its competing phases.", "r²SCAN can give a metal moments that are too large, or that the real one lacks, and can choose the wrong order."], "structure": {"origin_choice": 2, "cell": {"a": 11.242}, "sites": [["Mo", "16c", 0, 0, 0], ["Mo", "48f", 0.4353, 0.125, 0.125], ["Co", "32e", 0.2059, 0.2059, 0.2059], ["C", "16d", 0.5, 0.5, 0.5]], "relaxed_in": "r²SCAN", "starting_structure": "a calculated one from the Materials Project", "slab": {"atoms": 84, "thickness_A": 11.9, "surface_cell": {"a": 7.95, "b": 11.24, "gamma": 90.0}}}, "values": {"mean_surface_energy_J_per_m2": 2.99, "work_function_eV": [4.2, 4.28], "mean_tensile_surface_stress_averaged_over_directions_N_per_m": 2.5, "outer_atoms_move_out_from_slab_middle_A": [{"Mo": -0.16, "C": -0.04, "Co": 0.09}, {"Co": -0.07}], "moment_within_spheres_of_topmost_atoms_μB": [{"Co": 1.82}, {"Co": 1.8}], "their_moment_within_spheres_in_the_crystal_μB": [{"Co": 1.04}, {"Co": 1.04}]}, "ground_state": {"method": "r²SCAN", "program": "dft", "energy_above_hull_meV_per_atom": 47, "magnetic_order": "ferromagnetic"}, "notes_on_the_results": {"notes": ["Another cut of this face gives 3.0 J/m², as the mean of its two sides."]}, "run_times": {"this_property": ["The learned potential PET-OMat, first guess at the structure, which DFT may not use (28 atoms): 8 s on 4 vCPUs (AMD EPYC).", "The learned potential PET-OMat, screening and relaxations of candidate slabs, 3 runs (at most 96 atoms): from 46 s to 97 s (both of those: 1 face) on 16 vCPUs, summing to 3.8 min.", "r²SCAN relaxation in a fixed cell, 5 runs (spin-polarised, cell with vacuum): from 3.7 min (56 atoms, 25 k-points, 9 steps) to 14 min (84 atoms, 20 k-points, 6 steps) on 16 vCPUs, summing to 35 min.", "r²SCAN single point, 8 runs (spin-polarised): from 2.6 min (56 atoms, 49 k-points, cell with vacuum) to 7.4 min (84 atoms, 35 k-points, cell with vacuum) on 16 vCPUs, summing to 35 min.", "Together these used 20 vCPU-hours.", "These runs were for 5 cuts of its faces together."]}}